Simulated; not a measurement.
{"formula": "Ba2B2O5", "space_group": "P2_1/c", "property": "Bader charges", "method": {"name": "r²SCAN, with Bader's analysis of the density", "program": "our DFT code", "known_error": "In our tests on over 100 crystals, our DFT code's and VASP's mean charges of an element differed by 0.01 e in the median, and by about 0.3 e at most, in perchlorates, where our DFT code's match a calculation with all the electrons."}, "notes": ["Sites are numbered by element in the order of the structure's list, and are given only where an element's atoms differ by 0.05 e or more.", "A Bader charge is not an oxidation state: in a salt it's usually smaller, and in an alloy it also counts how the atoms share the space.", "Our own script averages the atoms' charges, and gives any maximum of the density on a bond between two like atoms of a non-metal or metalloid to those atoms.", "The remaining notes are on the crystal's structure and ground state.", "The gap in r²SCAN is typically 20 to 30% too narrow, by our tests."], "values": {"mean_charges_e": {"Ba": 1.64, "B": 2.4, "O": -1.61}, "charges_of_unlike_sites_e": {"O1": -1.61, "O2": -1.6, "O3": -1.6, "O4": -1.66, "O5": -1.6}, "mean_basin_volumes_Å3": {"Ba": 25.4, "B": 1.8, "O": 17.3}}, "structure": {"cell": {"a": 10.316, "b": 4.36, "c": 12.827, "beta": 102.1}, "sites": [["Ba", "4e", 0.0733, 0.2242, 0.1583], ["Ba", "4e", 0.4108, 0.7047, 0.112], ["B", "4e", 0.2076, 0.1944, 0.4391], ["B", "4e", 0.3153, 0.6994, 0.8225], ["O", "4e", 0.0835, 0.2165, 0.3788], ["O", "4e", 0.2111, 0.7374, 0.2422], ["O", "4e", 0.2481, 0.1831, 0.0381], ["O", "4e", 0.3084, 0.0165, 0.4053], ["O", "4e", 0.4399, 0.6889, 0.3282]], "relaxed_in": "r²SCAN", "starting_structure": "a calculated one from the Materials Project"}, "ground_state": {"method": "r²SCAN", "program": "our DFT code", "energy_above_hull_meV_per_atom": 11, "magnetic_order": "none"}, "notes_on_the_results": {"notes": ["The remaining notes are on the crystal's structure and ground state.", "Another structure of this formula, one from the Materials Project in space group P2_1/c too but with its atoms arranged differently, lies 6 meV per atom below the crystal."]}, "run_times": {"this_property": ["Our DFT code, r²SCAN single point with Bader charges (36 atoms, 72 k-points): 35 s on 16 vCPUs (AMD EPYC)."]}}